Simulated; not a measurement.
{"formula": "MgZrN2", "space_group": "R-3m", "property": "relaxed structure and formation energy", "method": {"name": "r²SCAN", "program": "dft", "known_error": "On compounds other than oxides and halides in our tests, it missed measured formation enthalpies by 0.06 eV per atom and volumes by 1.6% on average. Its competing phases and elements may have used any of our builds. Put on one zero, their energies agreed within 0.13 meV per atom in nine of ten, but about one magnetic run in fifty ended in another state."}, "notes": ["A learned potential took the relaxation's first steps, and DFT finished it. No distortion of lower symmetry was looked for, except any that an order of spins or orbitals brings, so the crystal may be unstable against one.", "The hull is built from a list of measured and predicted phases of these elements, in the same method. Most of those were relaxed by a learned potential and then loosely by DFT, which in a few left the potential's cell as it was.", "In our tests the cohesive energies of 22 transition metals missed by 0.4 eV per atom on average, and a compound carries its elements' errors in proportion.", "The formation energy is relative to hcp Mg, ω-Zr (lower in r²SCAN than its usual form) and N₂ molecules.", "The gap in r²SCAN is typically 20 to 30% too narrow, by our tests."], "values": {"formation_energy_eV_per_atom": -1.598, "energy_above_hull_meV_per_atom": 11, "cohesive_energy_eV_per_atom": 5.84, "band_gap_eV": 1.45, "gap_is_direct": false, "least_direct_gap_eV": 2.49, "density_g_per_cm3": 5.2, "volume_Å3_per_atom": 11.47, "magnetic_order": "none", "dimensions_of_bonding": 3, "is_polar": false, "nearest_neighbours_Å": {"Zr–N": 2.22, "Mg–N": 2.29}, "neighbours": {"Mg": "6 N at 2.29 Å [MgN₆ octahedron]", "Zr": "6 N at 2.22 Å, 6 Mg at 3.16 Å and 6 Zr at 3.21 Å [ZrN₆ octahedron]", "N": "3 Zr at 2.22 Å and 3 Mg at 2.29 Å"}, "shortest_distances_of_other_pairs_Å": {"Mg–Mg": 3.21}, "lowest_mixture_of_other_formulas": [{"formula": "MgZr2N3", "space_group": "Pnma", "share_of_atoms": 0.75, "formation_energy_eV_per_atom": -1.739, "structure_is_from": "Alexandria"}, {"formula": "Mg3N2", "space_group": "Ia-3", "share_of_atoms": 0.208, "formation_energy_eV_per_atom": -0.922, "structure_is_from": "the Materials Project"}, {"formula": "N2", "space_group": "Pa-3", "share_of_atoms": 0.042, "formation_energy_eV_per_atom": -0.016, "structure_is_from": "the Materials Project"}], "energy_above_that_mixture_meV_per_atom": -101}, "structure": {"cell": {"a": 3.214, "c": 15.383}, "sites": [["Mg", "3a", 0, 0, 0], ["Zr", "3b", 0, 0, 0.5], ["N", "6c", 0, 0, 0.2461]], "relaxed_in": "r²SCAN", "before_relaxation": {"source": "a calculated one from the Alexandria database", "space_group": "R-3m", "cell": {"a": 3.236, "c": 15.504}, "sites": [["Mg", "3a", 0, 0, 0], ["Zr", "3b", 0, 0, 0.5], ["N", "6c", 0, 0, 0.2465]]}}, "notes_on_the_results": {"notes": ["Through its 6 N, Mg shares edges with 6 Mg and 6 Zr, and corners with 6 Zr. Through its 6 N, Zr shares edges with 6 Mg and 6 Zr, and corners with 6 Mg.", "The crystal lies 11 meV per atom above another structure of this formula, one from the Materials Project in space group I4_1/amd. That structure has a formation energy of −1.609 eV per atom and 11.4 Å³ per atom, and is listed with 8 atoms in its primitive cell. On its own mesh of k-points, that structure's gap is 1.0 eV in r²SCAN.", "The relaxed crystal is itself among the listed phases, one built by analogy with a form of CaZrN₂.", "No moments survive from a start with parallel spins.", "The band gap is indirect, from Γ to the zone-boundary point k = (0, 0.5, 1). The least direct gap lies at the zone-boundary point k = (0, 0.5, 1). Here k is in the reciprocal axes of the conventional cell."]}, "run_times": {"relaxation_and_ground_state": ["The learned potential PET-MAD, first guess at the structure, which DFT may not use (4 atoms): 16 s on 4 vCPUs (Intel Xeon).", "r²SCAN single point, 2 runs (4 atoms): 3 s (196 k-points, spin-polarised) and 6 s (864 k-points) on 4 vCPUs (AMD EPYC).", "r²SCAN relaxation (4 atoms, 196 k-points, 4 steps): 4 s on 4 vCPUs (AMD EPYC).", "r²SCAN single point with band energies, 3 runs (4 atoms, 196 k-points): from 4 s (bands at 150 k-points) to 4 s (bands at 19 k-points) on 4 vCPUs (AMD EPYC), summing to 12 s.", "Together these used 2.7 vCPU-minutes."]}}